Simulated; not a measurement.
{"formula": "YScPt", "space_group": "P-62m", "property": "relaxed structure and formation energy", "method": {"name": "r²SCAN", "program": "dft", "known_error": "On alloys and other crystals with few anions or none in our tests, it missed measured formation enthalpies by 0.05 eV per atom and volumes by 1.5% on average. Its competing phases and elements may have used any of our builds. Put on one zero, their energies agreed within 0.13 meV per atom in nine of ten, but about one magnetic run in fifty ended in another state."}, "notes": ["A learned potential took the relaxation's first steps, and DFT finished it. No distortion of lower symmetry was looked for, except any that an order of spins or orbitals brings, so the crystal may be unstable against one.", "The values with spin–orbit coupling rest on a further run, with no atom moved. All the others leave it out.", "The hull is built from a list of measured and predicted phases of these elements, in the same method. Most of those were relaxed by a learned potential and then loosely by DFT, which in a few left the potential's cell as it was.", "In our tests the cohesive energies of 22 transition metals missed by 0.4 eV per atom on average, and a compound carries its elements' errors in proportion.", "The states at the Fermi level are averaged over about 0.1 eV.", "A label such as Pt1 counts that element's sites, in the structure's order.", "The formation energy is relative to hcp Y (ferromagnetic in r²SCAN, unlike the real metal; the moments lower that metal by about 40 meV per Y atom), hcp Sc (ferromagnetic in r²SCAN, unlike the real metal; the moments lower that metal by about 40 meV per Sc atom) and fcc Pt."], "values": {"formation_energy_eV_per_atom": -1.028, "energy_above_hull_meV_per_atom": 29, "cohesive_energy_eV_per_atom": 5.64, "band_gap_eV": 0.0, "states_at_fermi_level_per_eV_per_atom": 1.03, "unenhanced_sommerfeld_coefficient_mJ_per_K2_per_mol_of_atoms": 2.42, "density_g_per_cm3": 8.06, "volume_Å3_per_atom": 22.6, "magnetic_order": "none", "formation_energy_with_spin_orbit_eV_per_atom": -1.032, "band_gap_with_spin_orbit_eV": 0.0, "states_at_fermi_level_with_spin_orbit_per_eV_per_atom": 0.97, "dimensions_of_bonding": 3, "is_polar": false, "nearest_neighbours_Å": {"Sc–Pt": 2.67, "Y–Pt": 2.91}, "neighbours": {"Y": "5 Pt (1 at 2.91 and 4 at 3.17 Å), 6 Sc (2 at 3.32 and 4 at 3.46 Å) and 4 Y at 3.71 Å", "Sc": "4 Pt (2 at 2.67 and 2 at 2.96 Å), 2 Sc at 3.16 Å and 6 Y (2 at 3.32 and 4 at 3.46 Å) [distorted cuboctahedron]", "Pt1": "3 Y at 2.91 Å and 6 Sc at 2.96 Å", "Pt2": "3 Sc at 2.67 Å and 6 Y at 3.17 Å"}, "lowest_mixture_of_other_formulas": [{"formula": "YSc3Pt2", "space_group": "Pmc2_1", "share_of_atoms": 0.667, "formation_energy_eV_per_atom": -1.043, "structure_is_from": "Alexandria"}, {"formula": "Y2Pt", "space_group": "Pnma", "share_of_atoms": 0.333, "formation_energy_eV_per_atom": -0.998, "structure_is_from": "the Materials Project"}], "energy_above_that_mixture_meV_per_atom": 0}, "structure": {"cell": {"a": 7.088, "c": 4.674}, "sites": [["Y", "3f", 0.4107, 0, 0], ["Sc", "3g", 0.7429, 0, 0.5], ["Pt", "1a", 0, 0, 0], ["Pt", "2d", "1/3", "2/3", 0.5]], "relaxed_in": "r²SCAN", "before_relaxation": {"source": "a calculated one from the Alexandria database", "space_group": "P-62m", "cell": {"a": 7.127, "c": 4.655}, "sites": [["Y", "3f", 0.4111, 0, 0], ["Sc", "3g", 0.7437, 0, 0.5], ["Pt", "1a", 0, 0, 0], ["Pt", "2d", "1/3", "2/3", 0.5]]}}, "notes_on_the_results": {"notes": ["The crystal lies 29 meV per atom above another structure of this formula, one from our own calculations in space group Pnma. That structure has a formation energy of −1.057 eV per atom and 22.5 Å³ per atom, and is listed with 12 atoms in its primitive cell. On its own mesh of k-points, that structure's gap is zero in r²SCAN.", "The relaxed crystal is itself among the listed phases, one from Alexandria.", "No lower state came from starting with parallel or opposed spins."]}, "run_times": {"relaxation_and_ground_state": ["The learned potential PET-MAD, first guess at the structure, which DFT may not use (9 atoms): 11 s on 4 vCPUs (AMD EPYC).", "r²SCAN single point, 16 runs: from 10 s (9 atoms, 200 k-points, light settings) to 49 s (18 atoms, 100 k-points, spin-polarised, light settings) on 4 vCPUs (AMD EPYC), summing to 6.5 min.", "r²SCAN single point, 3 runs (18 atoms, 144 k-points, spin-polarised, light settings): 32 to 42 s each on 16 vCPUs (AMD EPYC), summing to 1.9 min.", "r²SCAN relaxation (9 atoms, 216 k-points, 5 steps): 26 s on 4 vCPUs (AMD EPYC).", "r²SCAN relaxation (9 atoms, 539 k-points, 5 steps): 12 s on 16 vCPUs (AMD EPYC).", "r²SCAN single point with band energies (9 atoms, 324 k-points, bands at 120 k-points): 13 s on 16 vCPUs (AMD EPYC).", "r²SCAN single point with density of states (9 atoms, 96 k-points, 768-point k-mesh for the density of states): 19 s on 4 vCPUs (AMD EPYC).", "r²SCAN+SOC single point with density of states (9 atoms, 96 k-points, 768-point k-mesh for the density of states): 21 s on 16 vCPUs (AMD EPYC).", "Together these used 72 vCPU-minutes."]}}